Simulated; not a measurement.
{"formula": "Hf2CoIn", "space_group": "C2/m", "property": "plasma frequency and Fermi velocity", "method": {"name": "r²SCAN", "program": "The DFT code and BoltzTraP2 26.3.1", "known_error": "In our tests on 28 metals, its plasma frequencies missed the measured ones by 13% in the median and were mostly too high, most of all in the magnets Fe and FeSn, at 1.7 and 2.6 times the measured."}, "notes": ["BoltzTraP2 interpolated the bands from 2800 irreducible k-points. The sums over the Fermi surface are at 300 K, without spin–orbit coupling. The plasma frequency is Drude's, unscreened. All electrons are taken to have one mean free path λ, which isn't calculated. Correlations that make electrons heavier are left out.", "The remaining notes are on the crystal's structure and ground state.", "r²SCAN puts the magnetic metals Cr, Fe and Co too low in energy beside many of their compounds, so one that has been made can seem unstable, most of all where that element is among its competing phases."], "structure": {"cell": {"a": 13.152, "b": 3.312, "c": 7.121, "beta": 96.43}, "sites": [["Hf", "4i", 0.0536, 0, 0.3083], ["Hf", "4i", 0.2322, 0, 0.6771], ["Co", "4i", 0.4062, 0, 0.4205], ["In", "4i", 0.3867, 0, 0.0371]], "relaxed_in": "r²SCAN", "starting_structure": "a calculated one from the Open Quantum Materials Database"}, "values": {"plasma_frequency_eV": 3.56, "rms_fermi_velocity_1e5_m_per_s": 3.48, "resistivity_times_mean_free_path_1e-16_ohm_m2": 15.2, "lowest_plasma_frequency_eV": 2.01, "highest_plasma_frequency_eV": 5.06, "resistivity_times_mean_free_path_along_best_axis_1e-16_ohm_m2": 8.28, "resistivity_times_mean_free_path_along_worst_axis_1e-16_ohm_m2": 35.3}, "ground_state": {"method": "r²SCAN", "program": "dft", "energy_above_hull_meV_per_atom": 52, "magnetic_order": "none"}, "notes_on_the_results": {"notes": ["The plasma frequency is 5.06 eV along b, 2.89 at 15° from a and 2.01 at 15° from the normal to the ab plane, with a root mean square of 3.56. On their own k-mesh, these sums have 0.77 states per eV and atom at the Fermi level.", "The resistivity times λ is 8.28 × 10⁻¹⁶ Ω m² along b, 20.5 at 19° from a and 35.3 at 19° from the normal to the ab plane, with a harmonic mean of 15.2."]}, "run_times": {"this_property": ["r²SCAN single point with band energies, 8 runs (8 atoms, 360 k-points): from 14 s (bands at 148 k-points) to 39 s (bands at 1,400 k-points) on 16 vCPUs (AMD EPYC), summing to 3.2 min.", "BoltzTraP2, band interpolation and Boltzmann transport, 4 runs (8 atoms, 7 bands): from 4 s (148 irreducible k-points) to 41 s (2,800 irreducible k-points) on 4 vCPUs (AMD EPYC), summing to 55 s.", "Together these used 54 vCPU-minutes."]}}